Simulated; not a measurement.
{"formula": "InBO3", "space_group": "R-3c", "property": "self-trapping of a carrier as a small polaron", "of": {"carrier": "electron"}, "method": {"name": "r²SCAN supercell at one k-point, searched from several distortions in PBEsol, with the carrier's self-interaction avoided by taking its energy from an orbital of the distorted, neutral cell and its forces from a run with a twentieth of it, and corrected for the cell's size", "program": "VASP 6.6.1, with our DFT code for the permittivities, and pydefect 0.10.1 for the correction", "known_error": "In 34 cases in oxides and halides, of which only three were free holes, it agreed with measurement on whether a carrier traps itself."}, "notes": ["A starting distortion around a single atom was calculated for In, and for no other element.", "The remaining notes are on the crystal's structure and ground state.", "The gap in r²SCAN is typically 20 to 30% too narrow, by our tests."], "structure": {"cell": {"a": 4.841, "c": 15.511}, "sites": [["In", "6b", 0, 0, 0], ["B", "6a", 0, 0, 0.25], ["O", "18e", 0.2844, 0, 0.25]], "relaxed_in": "r²SCAN", "starting_structure": "a measured one from the Crystallography Open Database"}, "values": {"trapping_energy_eV": 0.0}, "ground_state": {"method": "r²SCAN", "program": "our DFT code", "energy_above_hull_meV_per_atom": 0, "magnetic_order": "none"}, "notes_on_the_results": {"notes": ["The supercell has 80 atoms, and its images lie 9.7 Å apart. In that cell, at one mean-value k-point, away from Γ, VASP relaxed two starting distortions with PBEsol, in which none bound the electron, and then the likeliest that hadn't stayed localised with r²SCAN. In r²SCAN, at that k-point, the undistorted cell's lowest empty orbital is 55% on In, 38% on O and 7% on B, counting only what lies within spheres about the atoms, which would miss much of it if it is s-like.", "No self-trapped electron was found. Held on a single In (one with 6 O neighbours), it costs 0.57 eV more than a free electron at the conduction-band bottom, and is on the verge of spreading out. So the trapping energy is given as 0. A large polaron, wider than the cell, isn't ruled out."]}, "run_times": {"this_property": ["Our DFT code, r²SCAN single point (10 atoms, 108 k-points): 4 s on 4 vCPUs (AMD EPYC 9R45).", "Our DFT code, r²SCAN DFPT Γ-point phonons, permittivity and Born charges with their ground state (10 atoms, 108 k-points, further k-points of its own for the field's response): 21 s on 4 vCPUs (Intel Xeon 6975P-C).", "pydefect, finite-size charge corrections, 2 runs: 2 to 3 s each on 4 vCPUs."]}}